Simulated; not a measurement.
{"formula": "Na5I4Cl", "space_group": "I4/mmm", "property": "refractive index and optical absorption", "method": {"name": "r²SCAN with spin–orbit coupling, by independent particles, with the shift that would give HSE06's gap without the coupling, and without excitons, local fields or phonons", "program": "dft", "known_error": "In our tests it missed 15 measured gaps of compounds of Tl, Pb or Bi by 0.4 eV on average, mostly too low, and eight refractive indices were 4% too high."}, "notes": ["Each transition is smeared by 0.1 eV, which limits how well an onset is placed.", "The onsets rest on HSE06's gap, which is too narrow in such halides, and leave out excitons, which lower a real edge and so take back part of that error. In our tests on five, that gap lay from 1.5 eV under the measured edge of absorption to 0.3 above it.", "The remaining notes are on the crystal's structure and ground state.", "The gap of a halide in r²SCAN+rVV10 is typically 25 to 35% too narrow, by our tests.", "With spin–orbit coupling a gap in r²SCAN+rVV10 is usually too narrow, so it needn't be nearer the real one than the gap without."], "structure": {"cell": {"a": 4.446, "c": 31.174}, "sites": [["Na", "2a", 0, 0, 0], ["Na", "4e", 0, 0, 0.2005], ["Na", "4e", 0, 0, 0.4102], ["I", "4e", 0, 0, 0.0971], ["I", "4e", 0, 0, 0.3029], ["Cl", "2b", 0, 0, 0.5]], "relaxed_in": "r²SCAN+rVV10", "starting_structure": "a calculated one from the Alexandria database"}, "values": {"refractive_index_at_long_wavelengths": 1.8, "electronic_permittivity": 3.25, "refractive_index_at_589_nm": 1.85, "birefringence_at_long_wavelengths": 0.003, "birefringence_at_589_nm": 0.003, "abbe_number": 26, "onset_of_direct_absorption_at_1_per_μm_eV": 4.52, "onset_above_band_gap_eV": 0.08, "onset_of_direct_absorption_at_10_per_μm_eV": 5.81, "direct_absorption_at_589_nm_per_μm": 0, "efficiency_of_an_ideal_solar_cell_0.5_μm_thick_by_direct_absorption_percent": 0.0}, "ground_state": {"method": "r²SCAN+rVV10", "program": "dft", "energy_above_hull_meV_per_atom": 29, "magnetic_order": "none"}, "notes_on_the_results": {"notes": ["Every transition is moved up by 0.29 eV, which without the coupling would make the least direct gap 4.78 eV, as in HSE06. The coupling narrows r²SCAN's least direct gap by 0.33 eV, to 4.16 eV, which the shift makes 4.45 eV. It narrows r²SCAN's band gap by 0.33 eV, and the same change turns the 4.78 eV in HSE06 into 4.45 eV.", "The polarisations' onsets lie close together: their spread, from where one reaches 1 per μm to where all do, is 0.04 eV.", "Up to 11 eV, the mean ε₂, smoothed by 0.1 eV, has peaks of 7.6 at 7.1 eV and 5.8 at 8.8 eV.", "Without the coupling, by the same functional and shift, absorption would reach 1 per μm at 4.81 eV, which is 0.03 eV above its band gap of 4.78 eV; the spread between polarisations would be 0.08 eV; the index at 589 nm would be 1.84; the Abbe number would be 27.2; a film's efficiency would be 0.0%."]}, "run_times": {"this_property": ["r²SCAN single point, 2 runs (10 atoms): 5 s (25 k-points) and 10 s (144 k-points) on 4 vCPUs (Intel Xeon).", "r²SCAN single point with band energies, 4 runs (10 atoms, 25 k-points): from 6 s (bands at 4 k-points) to 24 s (bands at 49 k-points) on 4 vCPUs (Intel Xeon), summing to 46 s.", "HSE06 single point with band energies (10 atoms, 25 k-points, bands at 2 k-points): 21 s on 16 vCPUs (Intel Xeon).", "r²SCAN+SOC single point with band energies (10 atoms, 25 k-points, with a search for the band edges over many further k-points): 11 s on 16 vCPUs (Intel Xeon).", "r²SCAN+SOC single point with independent-particle optics (10 atoms, 81 k-points, 5,184-point k-mesh for the optics, 230 bands): 17 min on 16 vCPUs (Intel Xeon).", "r²SCAN single point with independent-particle optics (10 atoms, 81 k-points, 5,184-point k-mesh for the optics, 115 bands): 37 s on 16 vCPUs (AMD EPYC).", "r²SCAN single point with independent-particle optics (10 atoms, 81 k-points, 115 bands, k·p interpolation between the k-points): 92 s on 4 vCPUs (Intel Xeon).", "Together these used 5.1 vCPU-hours."]}}